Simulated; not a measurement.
{"material": "amorphous B₃₇N₃₁Si₁₇H₁₅ at 2.636 g/cm³", "nominal_atomic_percent": {"B": 37.0, "H": 15.0, "N": 31.0, "Si": 17.0}, "how_its_cells_were_made": "Learned potentials (NEPs) cooled 6 melts of about 113 atoms (starting temperature 3500 to 3800 K) at 7.7 to 8.3 K/ps, at the stated density. Of several coolings of each, the amorphous one of lowest energy was annealed by the learned potential PET-MAD. The amorphous ones were 2 from NEP89 and 1 from the NEP fitted to PBEsol. VASP, in r²SCAN+rVV10 without spin, then relaxed each glass's atoms at 0 K. Springs hindered gas molecules from forming while it was hot. The density is an input. So fast a quench leaves far more dangling bonds than a real film has, and the composition may really crystallise or unmix.", "cell": "Number 3 of 3. One cell's values scatter about the glass's.", "atoms_in_the_cell": {"B": 42, "H": 17, "N": 35, "Si": 19}, "structure": {"method": "A learned potential's quench, last relaxed in r²SCAN+rVV10 by our DFT code.", "cubic_cell_side_angstrom": 9.802, "positions_angstrom": {"B": [[7.67, 8.75, 6.52], [0.22, 2.89, 8.41], [3.29, 6.42, 3.0], [1.6, 4.81, 9.19], [3.95, 0.93, 7.65], [8.89, 1.44, 6.65], [6.46, 4.49, 0.34], [7.22, 0.02, 0.6], [2.72, 2.75, 8.62], [9.07, 6.21, 3.02], [8.09, 0.24, 4.83], [7.37, 3.34, 7.95], [4.16, 8.63, 4.16], [7.97, 6.28, 1.62], [5.31, 9.07, 6.35], [1.41, 0.96, 7.51], [0.32, 9.18, 5.98], [7.07, 3.69, 4.41], [6.48, 7.92, 4.37], [6.57, 1.92, 5.93], [9.29, 9.44, 3.9], [7.48, 1.33, 2.03], [0.62, 0.21, 1.95], [9.41, 0.49, 9.07], [3.24, 0.02, 2.21], [6.72, 0.73, 8.04], [4.71, 0.45, 0.16], [2.15, 0.66, 9.79], [4.09, 4.76, 9.21], [3.93, 7.28, 1.75], [0.02, 1.27, 4.14], [7.84, 9.43, 2.27], [1.74, 8.4, 3.89], [7.79, 2.35, 9.75], [2.78, 9.32, 6.03], [9.38, 7.48, 1.91], [6.55, 7.04, 2.27], [5.21, 2.55, 9.02], [0.92, 6.36, 2.63], [5.73, 6.77, 9.71], [5.54, 8.75, 1.95], [8.9, 4.73, 9.6]], "H": [[1.86, 8.43, 1.82], [1.44, 5.66, 1.8], [9.39, 9.22, 8.56], [3.4, 1.51, 4.78], [8.11, 7.92, 7.63], [7.73, 8.71, 0.59], [2.41, 2.99, 1.21], [7.36, 6.2, 7.57], [0.43, 8.15, 6.97], [2.06, 2.94, 5.35], [2.23, 7.53, 7.25], [0.68, 2.95, 0.62], [3.97, 1.74, 6.77], [6.36, 7.5, 9.02], [5.49, 2.41, 6.01], [3.6, 4.61, 6.86], [6.12, 4.18, 5.0]], "N": [[5.39, 7.14, 1.27], [0.51, 1.52, 2.81], [7.79, 5.25, 0.49], [1.97, 6.88, 3.59], [0.39, 5.35, 9.69], [1.84, 9.21, 2.49], [2.57, 1.27, 8.38], [8.76, 9.78, 6.24], [0.77, 0.48, 0.39], [2.88, 8.79, 4.75], [5.47, 5.37, 9.21], [0.36, 8.44, 4.68], [6.77, 8.54, 2.81], [9.51, 2.08, 5.36], [3.96, 9.35, 6.96], [6.15, 6.55, 3.72], [7.58, 7.81, 5.37], [5.17, 1.13, 8.63], [8.2, 2.36, 1.33], [5.76, 9.71, 0.86], [6.48, 9.31, 7.17], [2.88, 5.48, 9.38], [3.36, 0.37, 0.71], [1.53, 3.51, 8.53], [4.01, 3.32, 8.95], [5.3, 8.56, 5.0], [9.26, 9.02, 2.38], [1.53, 0.05, 6.48], [8.74, 3.47, 8.79], [6.9, 1.0, 4.89], [4.21, 8.66, 2.64], [7.79, 0.86, 9.26], [7.43, 2.0, 7.12], [6.51, 3.12, 9.35], [0.11, 1.52, 7.88]], "Si": [[4.71, 5.45, 3.95], [6.3, 1.93, 3.5], [9.01, 7.02, 4.84], [3.65, 7.63, 7.72], [0.46, 7.1, 0.17], [9.75, 2.81, 1.85], [0.33, 4.45, 3.31], [2.83, 7.22, 0.07], [2.17, 5.97, 5.21], [5.6, 3.9, 2.17], [3.32, 3.56, 2.25], [0.08, 5.49, 6.3], [4.36, 5.76, 6.28], [6.37, 5.11, 7.44], [8.91, 3.69, 5.1], [9.43, 7.16, 7.82], [7.3, 5.3, 3.35], [2.38, 3.92, 4.29], [3.96, 1.6, 3.41]]}}, "density": {"method": "It's an input.", "g_per_cm3": 2.64}, "pressure": {"method": "The static pressure at that density, in r²SCAN+rVV10 by our DFT code.", "known_error": "It was within 1.5 GPa of VASP's in 19 films. It depends on the quench, and isn't a prediction of a deposited film's stress.", "gpa": 6.4}, "thermal_conductivity": {"method": "Calculated by the harmonic theory of Allen and Feldman, in r²SCAN+rVV10 without spin, by our plane-wave PAW DFT code. That relaxed the cell's atoms again at its volume, to 0.003 eV/Å, and found its force constants by perturbation theory, at 500 eV and the k-point (¼, ¼, ¼). They were interpolated to 4×4×4 wavevectors. The long-ranged forces of the Born charges are left out in this cell, and the levels there are smeared by 0.05 eV. A mode's diffusivity sums its couplings to the others by the heat flux, and we gave that sum's delta function a Gaussian's standard deviation of 2 meV, which is four spacings of the lower half of the modes. The modes have Bose–Einstein statistics, and the structure is frozen at every temperature. Anharmonicity, the long free paths of sound waves, any electrons' heat and a film's interfaces are left out.", "known_error": "It failed its check, and can read far too low. For 17 films of silicon nitride, silicon and carbon at room temperature, it gave a median 0.7 of the measured value, and 0.4 to 1.0 for eight in ten. It told them apart no better than one constant does. Hydrogenated silicon came out at a third of the measured value, and a bulk diamond-like carbon at under a tenth. Three carbon films read 0.8 to 1.5 at room temperature, and 0.4 to 0.9 at 100 K.", "cautions": ["Some of these results are doubtful; see the notes after them."], "at_300_k_w_per_m_k": 1.23, "along_x_y_and_z_at_300_k_w_per_m_k": [1.62, 0.966, 1.11], "by_temperature_w_per_m_k": {"100 K": 0.38, "150 K": 0.64, "200 K": 0.875, "250 K": 1.07, "300 K": 1.23, "400 K": 1.46, "500 K": 1.61, "600 K": 1.7}, "notes_on_the_results": {"cautions": ["In this cell, halving or doubling the Gaussian changes the value at 100 K by 16%.", "Its response to a field was very uneven, or off by over 10% by the program's estimate, so it was run again without the field."]}}, "notes_on_the_results": {"remarks": ["3 of the 6 melts ended with crystallites or stacked layers, and are left out."]}, "run_times": ["r²SCAN+rVV10 relaxation, perturbation theory with a field and Allen–Feldman sums in our DFT code (113 atoms): 567 s on 16 vCPUs (AMD EPYC).", "r²SCAN+rVV10 relaxation, perturbation theory and Allen–Feldman sums in our DFT code (113 atoms): 504 s on 16 vCPUs (AMD EPYC)."]}